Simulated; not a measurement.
{"formula": "SrLa3Co2Ti2O12", "space_group": "C222", "property": "magnetic moments under pressure", "method": {"name": "r²SCAN+U (U = 2.3 eV on Co and 1.4 eV on Ti), from cells of slightly less and more volume with the shape and atoms relaxed, at 0 K", "program": "dft", "known_error": "In our tests of r²SCAN on three strongly magnetic metals, the net moment's fall with pressure was within 12% of the measured one in two of them, but three times too small in YFe₂, and in 29 crystals whose d ln m/d ln V was 1 or more, another meta-GGA found no magnetic order in half, and typically differed by a factor of two in the rest."}, "notes": ["The remaining notes are on the crystal's structure and ground state.", "r²SCAN+U can choose the wrong magnetic order, or give one to a crystal that really has none.", "With a U, an order of the d orbitals can distort a crystal far more than it really does."], "caution": "Some of these results are doubtful; see the notes after them.", "structure": {"cell": {"a": 7.76, "b": 7.782, "c": 7.985}, "sites": [["Sr", "2a", 0, 0, 0], ["La", "2b", 0, 0.5, 0], ["La", "2c", 0.5, 0, 0.5], ["La", "2d", 0, 0, 0.5], ["Co", "4k", 0.25, 0.25, 0.2494], ["Ti", "4k", 0.25, 0.25, 0.7527], ["O", "4k", 0.25, 0.25, 0.5052], ["O", "4k", 0.25, 0.25, 0.9937], ["O", "8l", 0.0039, 0.2046, 0.7426], ["O", "8l", 0.1984, 0.4954, 0.7488]], "relaxed_in": "r²SCAN+U (U = 2.3 eV on Co and 1.4 eV on Ti)", "starting_structure": "a calculated one from the Materials Project"}, "values": {"hydrostatic_bulk_modulus_GPa": 181}, "ground_state": {"method": "r²SCAN+U", "program": "dft", "energy_above_hull_meV_per_atom": 44, "magnetic_order": "antiferromagnetic", "kind_of_order_is_decided_in_this_method": false}, "notes_on_the_results": {"notes": ["With 2% less and more volume (steps of 0.02 in ln V), and the shape and atoms relaxed, in the same magnetic order, the pressure changes by +3.78 and −3.45 GPa, which is a bulk modulus of 181 GPa. Each 1% of volume changes a by 0.34%, b by 0.36% and c by 0.30%.", "The integral of the spin density's size, which is 0.36 μB per atom, changes by −0.03% when squeezed and by +0.02% when stretched, so d ln m/d ln V is 0.01.", "Its elastic constants didn't settle whether the structure is mechanically stable, and these results are for it with its symmetry kept.", "The remaining notes are on the crystal's structure and ground state.", "The crystal's relaxation began in space group P-4m2 with 20 atoms in the primitive cell, and didn't keep that symmetry.", "The ground state's Fermi level lies about 0.2 eV below a gap of about 1.5 eV, with 2 holes between them for every 40 atoms. A functional without exact exchange, or a high symmetry, can spread out a carrier that the real crystal traps.", "The crystal comes out as a metal with its U, which suits insulators: a U favours moments, and an order of charges or orbitals that would open a gap can be missed."]}, "run_times": {"this_property": ["r²SCAN+U relaxation in a fixed cell, 6 runs (40 atoms, 196 k-points, spin-polarised): from 2.3 min (2 steps) to 4.9 min (5 steps) on 16 vCPUs (AMD EPYC), summing to 21 min."]}}